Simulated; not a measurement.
{"formula": "Ba3BiI3", "space_group": "Pm-3m", "property": "refractive index and optical absorption", "method": {"name": "r²SCAN+rVV10 by independent particles, moved to HSE06's gap, without excitons, local fields, phonons or spin–orbit coupling", "program": "dft", "known_error": "In our tests on 54 crystals with direct gaps over 1.2 eV, it missed the refractive index measured below the gap by 3% on average, while Abbe numbers were about a quarter too high, and absorption near the edge was often only half the measured."}, "notes": ["The onsets share the error of HSE06's gap. In our tests on 56 compounds of Tl, Pb or Bi, HSE06 without spin–orbit coupling missed the measured gap by 0.5 eV on average, and was usually too wide.", "The remaining notes are on the crystal's structure and ground state.", "The ground state's two gaps alone don't show whether spin–orbit coupling has inverted the bands.", "Without spin–orbit coupling, the gap in r²SCAN+rVV10 of a compound of Pb, Bi or Po can be far wider than the real one, as it is in PbTe and Bi₂Te₃.", "With spin–orbit coupling a gap in r²SCAN+rVV10 is usually too narrow, unless the bands are inverted, so it needn't be nearer the real one than the gap without."], "caution": "Some of these results are doubtful; see the notes after them.", "values": {"refractive_index_at_long_wavelengths": 2.35, "electronic_permittivity": 5.51, "refractive_index_at_589_nm": 2.33, "abbe_number": null, "onset_of_direct_absorption_at_1_per_μm_eV": 1.31, "onset_above_band_gap_eV": 0.01, "onset_of_direct_absorption_at_10_per_μm_eV": 1.84, "direct_absorption_at_589_nm_per_μm": 13, "efficiency_of_an_ideal_solar_cell_0.5_μm_thick_by_direct_absorption_percent": 32.8}, "structure": {"cell": {"a": 7.013}, "sites": [["Ba", "3c", 0, 0.5, 0.5], ["Bi", "1b", 0.5, 0.5, 0.5], ["I", "3d", 0.5, 0, 0]], "relaxed_in": "r²SCAN+rVV10", "starting_structure": "a calculated one from the Alexandria database"}, "ground_state": {"method": "r²SCAN+rVV10", "program": "dft", "energy_above_hull_meV_per_atom": 22, "magnetic_order": "none"}, "notes_on_the_results": {"notes": ["Every transition is moved up by 0.31 eV, which makes the least direct gap 1.30 eV, as in HSE06. That is also its band gap.", "The transition across r²SCAN+rVV10's least direct gap, at Γ, is allowed: its Kane energy 2|p|²/m is 1.38 eV, as a mean over polarisations. Several states lie at each end, and the Kane energy is summed over those at one end.", "Up to 8 eV, the mean ε₂, smoothed by 0.1 eV, has peaks of 3.1 at 2.0 eV, 3.3 at 3.8 eV, 5.9 at 5.2 eV and 6.7 at 7.1 eV.", "Light of 589 nm lies above the direct gap, so the index there is the real part of a complex one, which we haven't tested and which can change fast with the wavelength. The index doesn't rise from 656 nm to 486, where it is 2.59 and 2.26, so it has no Abbe number.", "Sunlight (AM1.5G) offers 35.8 mA/cm² above the band gap of 1.30 eV, of which a film 500 nm thick on a mirror, with no reflection at its front, absorbs 35.4. With only the radiative loss of a perfect absorber with that gap, a film's efficiency would be 32.8%.", "Spin–orbit coupling, which is left out, narrows the least direct gap by 0.50 eV, and may move the onsets by as much. A solar cell's efficiency could be far from this one.", "Spin–orbit coupling may invert these bands, which would make this spectrum's edge false."]}, "run_times": {"this_property": ["HSE06 single point with band energies (7 atoms, 54 k-points, bands at 1 k-point): 13 s on 16 vCPUs (AMD EPYC).", "r²SCAN+rVV10 single point with independent-particle optics (7 atoms, 5×5×5 k-mesh, 120 bands, k·p interpolation between the k-points): 30 s on 4 vCPUs (AMD EPYC).", "r²SCAN+rVV10 single point with independent-particle optics (7 atoms, 5×5×5 k-mesh, 1 k-point for the optics, 30 empty bands): 18 s on 4 vCPUs (AMD EPYC).", "Together these used 6.7 vCPU-minutes."]}}